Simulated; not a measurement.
{"formula": "MnCr2TaO8", "space_group": "Cmmm", "property": "refractive index and optical absorption", "method": {"name": "r²SCAN+U by independent particles, moved to HSE06's gap, without excitons, local fields, phonons or spin–orbit coupling", "program": "dft", "known_error": "We have no test on magnets, and in our tests on 54 other crystals with direct gaps over 1.2 eV, it missed the refractive index measured below the gap by 3% on average."}, "notes": ["HSE06 can hold up moments and open a false gap in a compound that is really a metal, as many with one d electron or a mixed valence are.", "The onsets share the error of HSE06's gap. In our tests on 44 magnetic insulators of 3d metals, HSE06 missed the measured gap, mostly an edge of absorption, by 0.7 eV on average, and was usually too wide.", "The remaining notes are on the crystal's structure and ground state.", "In our tests on oxides, the gap in r²SCAN with a U missed measured ones by 0.5 eV on average, and was about as often too wide as too narrow.", "r²SCAN+U can choose the wrong magnetic order, or give one to a crystal that really has none."], "caution": "Some of these results are doubtful; see the notes after them.", "values": {"refractive_index_at_long_wavelengths": 3.21, "electronic_permittivity": 10.3, "refractive_index_at_589_nm": 2.37, "refractive_index_at_589_nm_by_polarisation": {"along a": 2.82, "along b": 2.43, "along c": 1.71}, "birefringence_at_long_wavelengths": 1.352, "birefringence_at_589_nm": 1.215, "abbe_number": null, "onset_of_direct_absorption_at_1_per_μm_eV": 1.02, "onset_above_band_gap_eV": 0.0, "onset_of_direct_absorption_at_10_per_μm_eV": 1.02, "direct_absorption_at_589_nm_per_μm": 4.3, "efficiency_of_an_ideal_solar_cell_0.5_μm_thick_by_direct_absorption_percent": 31.5}, "structure": {"cell": {"a": 6.382, "b": 6.441, "c": 5.921}, "sites": [["Mn", "2a", 0, 0, 0], ["Cr", "4l", 0, 0.5, 0.2427], ["Ta", "2d", 0, 0, 0.5], ["O", "4g", 0.3017, 0, 0], ["O", "4h", 0.3087, 0, 0.5], ["O", "8n", 0, 0.1955, 0.2431]], "relaxed_in": "r²SCAN+U (U = 1.7 eV on Mn and 1 eV on Cr)", "starting_structure": "a calculated one from the Alexandria database"}, "ground_state": {"method": "r²SCAN+U", "program": "dft", "energy_above_hull_meV_per_atom": 32, "magnetic_order": "antiferromagnetic", "kind_of_order_is_decided_in_this_method": false}, "notes_on_the_results": {"notes": ["Every transition is moved up by 0.75 eV, which makes the least direct gap 1.02 eV, as in HSE06. That is also its band gap.", "The transition across r²SCAN+U's least direct gap is weak: its Kane energy 2|p|²/m is 0.27 eV, as a mean over polarisations (0.00 along a, 0.00 along b and 0.80 along c). No transition at that point up to 3.0 eV higher has a mean Kane energy of 1 eV. But absorption is strong just above that gap, so the transition across the least direct gap doesn't describe the edge.", "Some polarisation reaches 1 per μm at 1.02 eV, and at 1.31 eV all of them do, a spread of 0.29 eV. By axis, it is first reached at 1.07 eV along a, 1.08 eV along b and 1.02 eV along c.", "Up to 8 eV, the mean ε₂, smoothed by 0.1 eV, has peaks of 17 at 1.1 eV, 4.2 at 3.3 eV and 7.8 at 5.6 eV.", "Light of 589 nm lies above the direct gap, so the index there is the real part of a complex one, which we haven't tested and which can change fast with the wavelength. The mean index rises by 0.3917 from 656 to 486 nm, for an Abbe number of 3.5, which doesn't count, since the crystal absorbs at or near those wavelengths.", "Sunlight (AM1.5G) offers 47.3 mA/cm² above the band gap of 1.02 eV, of which a film 500 nm thick on a mirror, with no reflection at its front, absorbs 47.0. With only the radiative loss of a perfect absorber with that gap, a film's efficiency would be 31.5%. That is as uncertain as the absorption near the edge.", "The shift exceeds the gap that it corrects, so the strength of the absorption near the edge is uncertain. Where that absorption is strong, the index is uncertain too, even at long wavelengths. In a magnet one shift for all transitions is crude, and those within an ion's own shell, which colour many such crystals, are missing. Its magnetic order, with its orbitals, has less symmetry than the given structure, and so adds to any difference between polarisations. Domains, or warmth, would average that part out.", "The order of its spins splits polarisations that the given structure makes alike, so the spread of the onsets is unsure, and the birefringence may owe something to that order.", "The remaining notes are on the crystal's structure and ground state.", "The magnetic order is undecided, since the lowest states are too close to rank with confidence.", "The gap depends on the order: in r²SCAN+U and on the same k-points, another state, with a net moment of 2.0 μB per formula unit, has no gap.", "In its magnetic order, a distortion strains the crystal by up to 0.2% and shifts atoms by up to 0.04 Å, which is averaged out in the structure that is given."]}, "run_times": {"this_property": ["HSE06 single point with band energies (24 atoms, 30 k-points, bands at 8 k-points, spin-polarised): 65 s on 16 vCPUs (AMD EPYC).", "r²SCAN+U single point with independent-particle optics (24 atoms, 384 k-points, 192-point k-mesh for the optics, 203 bands, k·p interpolation between the k-points, spin-polarised): 3.7 min on 16 vCPUs (AMD EPYC).", "r²SCAN+U single point with independent-particle optics (24 atoms, 384 k-points, 1 k-point for the optics, 68 empty bands, spin-polarised): 4.6 min on 16 vCPUs (AMD EPYC).", "Together these used 2.5 vCPU-hours."]}}